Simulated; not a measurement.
{"material": "Re(0001) on NiGe(210) (MnP structure)", "family": "metal films on silicides and a germanide", "design": {"metal": "Re(0001)", "substrate": "NiGe(210)"}, "interface": "Re(0001) on NiGe(210) (MnP structure)", "metal_structure": "hcp", "model": "A clean film on a clean face, at 0 K. It is strained to a common cell with at least six of its atoms to a layer, and never to a smaller one or a multiple of that, even where the two lattices match, so it usually meets the face at many different sites. The work of adhesion is the work to part them, or twice the metal's surface energy if that is less. The contact angle follows from it by the Young–Dupré equation.", "method": "r²SCAN+rVV10 with PAW at 450 eV, in the DFT code. The learned potential PET-MAD searched for the face's reconstruction and the film's placing, and DFT relaxed the lowest that it found, with the ceramic's lower half held and the film's outer layers rigid. There is no dipole correction. Each material's crystal and surface energy, and an insulator's band edges, were calculated once beforehand, and aren't among this design's timed runs.", "check_against_measurements": {"summary": "No measurement of wetting was found for these crystals, so the values are unchecked. On insulating oxides and halides, the same method's changes were 0.73 J/m² off, against 0.84 for predicting none.", "properties": {}}, "warnings": ["To fit the cell, the film is strained by over 7% in one direction, far more than a thick film would hold. The work to part is that strained film's, while the metal's surface energy, which sets the contact angle and caps the work of adhesion, is the unstrained one."], "work_of_adhesion_J_per_m2": 3.65, "work_to_part_J_per_m2": 3.65, "work_to_part_before_sides_relax_J_per_m2": 5.03, "work_to_part_by_PET_MAD_J_per_m2": 2.95, "given_back_as_sides_relax_J_per_m2": {"film": 0.51, "ceramic": 0.88}, "contact_angle_degrees": 82, "metal_surface_energy_J_per_m2": 3.21, "ceramic_surface_energy_mean_of_both_faces_J_per_m2": 1.72, "first_layer_above_highest_ceramic_atom_angstrom": 1.96, "first_layer_to_nearest_ceramic_atom": {"Re–Ge": {"least_angstrom": 2.54, "mean_angstrom": 2.86, "film_atoms": 8, "film_atoms_near_the_least": 6, "near_means_within_angstrom": 0.35}, "Re–Ni": {"least_angstrom": 2.44, "mean_angstrom": 2.6, "film_atoms": 8, "film_atoms_near_the_least": 8, "near_means_within_angstrom": 0.35}}, "in_the_top_angstrom_of_a_cell_of_the_bare_face": "2 Ge and 2 Ni", "area_angstrom2": 50.2, "film_principal_strains": [0.0503, -0.0902], "angle_as_laid_between_film_shortest_in_plane_bond_and_face_shortest_repeat_degrees": 0.0, "k_mesh": [5, 3, 1], "crystals": ["NiGe is indexed in Pnma, with a = 5.301 Å, b = 3.433 Å, c = 5.782 Å, as DFT relaxed it. It started from the Crystallography Open Database's entry 9008935, which PET-MAD relaxed first."], "structure_relaxed_by_PET_MAD": {"cell_angstrom": [[0.0, 5.782, 0.0], [-8.674, 0.0, 0.0], [0.0, 0.0, 27.243]], "elements": ["Ge", "Ge", "Ni", "Ni", "Ni", "Ni", "Ge", "Ge", "Ge", "Ge", "Ni", "Ni", "Ni", "Ni", "Ge", "Ge", "Ge", "Ge", "Ni", "Ni", "Ni", "Ni", "Ge", "Ge", "Ge", "Ge", "Ni", "Ni", "Ni", "Ni", "Ge", "Ge", "Re", "Re", "Re", "Re", "Re", "Re", "Re", "Re", "Re", "Re", "Re", "Re", "Re", "Re", "Re", "Re", "Re", "Re", "Re", "Re", "Re", "Re", "Re", "Re", "Re", "Re", "Re", "Re", "Re", "Re", "Re", "Re"], "positions_angstrom": [[-2.735, 2.131, 5.501], [-7.071, 0.762, 5.5], [-4.778, 1.052, 5.89], [-0.441, 1.838, 5.889], [-6.066, 4.835, 6.836], [-1.729, 3.838, 6.836], [-8.047, 3.65, 6.747], [-3.71, 5.022, 6.747], [-5.585, 2.498, 7.448], [-1.247, 0.392, 7.448], [-7.528, 1.122, 7.849], [-3.192, 1.768, 7.849], [-0.14, 4.674, 8.862], [-4.478, 3.999, 8.862], [-2.131, 3.388, 9.092], [-6.468, 5.285, 9.092], [-8.254, 2.418, 9.633], [-3.916, 0.472, 9.634], [-1.596, 1.138, 9.899], [-5.934, 1.753, 9.898], [-2.873, 4.57, 10.87], [-7.21, 4.102, 10.87], [-4.92, 3.362, 11.215], [-0.583, 5.308, 11.218], [-2.519, 2.178, 11.94], [-6.857, 0.71, 11.941], [-4.753, 1.533, 12.813], [-9.091, 1.354, 12.814], [-5.76, 4.684, 12.944], [-1.425, 3.986, 12.944], [-7.785, 3.338, 12.936], [-3.448, 5.334, 12.936], [-4.809, 5.839, 15.082], [-4.831, 8.665, 15.061], [-6.989, 7.162, 14.586], [-6.988, 4.356, 15.108], [-9.167, 5.79, 15.059], [-9.146, 8.617, 15.083], [-11.326, 7.298, 14.585], [-11.325, 4.319, 15.108], [-5.397, 7.236, 17.252], [-5.363, 4.353, 17.314], [-7.528, 8.629, 17.168], [-7.548, 5.828, 17.178], [-9.735, 7.222, 17.251], [-9.7, 4.324, 17.314], [-11.885, 8.632, 17.179], [-11.865, 5.831, 17.168], [-4.769, 5.782, 19.518], [-4.769, 8.673, 19.518], [-6.938, 7.228, 19.518], [-6.938, 4.337, 19.518], [-9.106, 5.782, 19.518], [-9.106, 8.673, 19.518], [-11.275, 7.228, 19.518], [-11.275, 4.337, 19.518], [-5.492, 7.228, 21.743], [-5.492, 4.336, 21.743], [-7.661, 8.673, 21.743], [-7.661, 5.782, 21.743], [-9.829, 7.228, 21.743], [-9.829, 4.336, 21.743], [-11.998, 8.673, 21.743], [-11.998, 5.782, 21.743]]}, "structure_relaxed_by_DFT": {"cell_angstrom": [[0.0, 5.782, 0.0], [-8.674, 0.0, 0.0], [0.0, 0.0, 27.243]], "elements": ["Ge", "Ge", "Ni", "Ni", "Ni", "Ni", "Ge", "Ge", "Ge", "Ge", "Ni", "Ni", "Ni", "Ni", "Ge", "Ge", "Ge", "Ge", "Ni", "Ni", "Ni", "Ni", "Ge", "Ge", "Ge", "Ge", "Ni", "Ni", "Ni", "Ni", "Ge", "Ge", "Re", "Re", "Re", "Re", "Re", "Re", "Re", "Re", "Re", "Re", "Re", "Re", "Re", "Re", "Re", "Re", "Re", "Re", "Re", "Re", "Re", "Re", "Re", "Re", "Re", "Re", "Re", "Re", "Re", "Re", "Re", "Re"], "positions_angstrom": [[-2.735, 2.131, 5.501], [-7.071, 0.762, 5.5], [-4.778, 1.052, 5.89], [-0.441, 1.838, 5.889], [-6.066, 4.835, 6.836], [-1.729, 3.838, 6.836], [-8.047, 3.65, 6.747], [-3.71, 5.022, 6.747], [-5.585, 2.498, 7.448], [-1.247, 0.392, 7.448], [-7.528, 1.122, 7.849], [-3.192, 1.768, 7.849], [-0.14, 4.674, 8.862], [-4.478, 3.999, 8.862], [-2.131, 3.388, 9.092], [-6.468, 5.285, 9.092], [-8.301, 2.414, 9.616], [-3.964, 0.477, 9.616], [-1.635, 1.101, 9.883], [-5.972, 1.791, 9.882], [-2.894, 4.577, 10.843], [-7.231, 4.096, 10.843], [-4.944, 3.387, 11.212], [-0.607, 5.286, 11.21], [-2.559, 2.196, 11.865], [-6.895, 0.697, 11.863], [-4.822, 1.584, 12.802], [-9.162, 1.306, 12.801], [-5.855, 4.686, 12.968], [-1.517, 3.989, 12.968], [-7.921, 3.338, 12.872], [-3.583, 5.336, 12.875], [-4.88, 5.869, 15.122], [-4.875, 8.61, 15.109], [-7.04, 7.157, 14.432], [-7.069, 4.317, 15.057], [-9.211, 5.843, 15.107], [-9.216, 8.584, 15.12], [-11.377, 7.295, 14.442], [-11.406, 4.353, 15.059], [-4.946, 7.25, 17.411], [-4.935, 4.345, 17.367], [-7.102, 8.583, 17.068], [-7.084, 5.862, 17.051], [-9.282, 7.204, 17.409], [-9.273, 4.326, 17.365], [-11.422, 8.591, 17.053], [-11.439, 5.872, 17.069], [-4.306, 5.781, 19.528], [-4.306, 8.672, 19.528], [-6.474, 7.227, 19.528], [-6.474, 4.336, 19.528], [-8.643, 5.781, 19.528], [-8.643, 8.672, 19.528], [-10.812, 7.227, 19.528], [-10.812, 4.336, 19.528], [-5.028, 7.227, 21.754], [-5.028, 4.336, 21.754], [-7.197, 8.672, 21.754], [-7.197, 5.781, 21.754], [-9.366, 7.227, 21.754], [-9.366, 4.336, 21.754], [-11.534, 8.672, 21.754], [-11.534, 5.781, 21.754]]}, "notes_on_the_results": {"warnings": ["The ceramic itself would cleave for less than the work of adhesion, at 3.45 J/m²."]}, "run_times": ["search of a film's placings with PET-MAD (64 atoms): 92 s on 16 vCPUs (AMD EPYC).", "r²SCAN+rVV10 relaxation of a slab, 5 runs (32 to 64 atoms): 34 to 696 s each on 16 vCPUs (AMD EPYC, Intel Xeon)."]}